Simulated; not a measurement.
{"formula": "SrCN2", "space_group": "R-3m", "property": "relaxed structure and ground state", "method": {"name": "revPBE+D3", "program": "dft", "in_general": "The crystal is relaxed with density functional theory in a plane-wave PAW code, using revPBE+D3, with spin. That is revPBE, a GGA functional, with the D3(BJ) correction for dispersion forces. DFT starts from a learned potential's guess (PET-MAD or PET-OMat) where that lies near the starting structure, and from the starting structure too where the guess goes far. A few collinear magnetic orders are tried wherever a moment survives, and the relaxation keeps the starting symmetry unless such an order lowers it. All this is at 0 K, for perfectly ordered crystals, without zero-point energy, spin–orbit coupling or a Hubbard U."}, "structure": {"cell": {"a": 3.989, "c": 15.351}, "sites": [["Sr", "3a", 0, 0, 0], ["C", "3b", 0, 0, 0.5], ["N", "6c", 0, 0, 0.4192]], "relaxed_in": "revPBE+D3", "starting_structure": "a measured one from the Crystallography Open Database", "before_relaxation": {"space_group": "R-3m", "cell": {"a": 3.973, "c": 15.028}, "sites": [["Sr", "3a", 0, 0, 0], ["C", "3b", 0, 0, 0.5], ["N", "6c", 0, 0, 0.418]]}}, "values": {"volume_Å3_per_atom": 17.63, "density_g_per_cm3": 3.01, "formation_energy_eV_per_atom": -0.868, "band_gap_eV": 3.54, "least_direct_gap_eV": 4.39, "magnetic_order": "none"}, "measured": ["Measured at an unlisted temperature: a = 3.973 Å and c = 15.028 Å (Liao and Dronskowski, Acta Crystallographica E, 2004; COD 2204347). The relaxed volume is 3.0% larger. In the measured cell, the relaxed fractional coordinates put every atom within 0.02 Å of its measured place."], "notes_on_the_results": {"notes": ["Relaxed SrCN₂: space group R-3m, 4 atoms in the primitive cell, 17.63 Å³ per atom, 3.01 g/cm³", "Neighbours: Sr has 6 N at 2.65 Å [SrN₆ octahedron, angles 83 to 97°]. C has 2 N at 1.24 Å (180° apart). N has 1 C at 1.24 Å and 3 Sr at 2.65 Å. The shortest Sr–Sr distance is 3.99 Å.", "Formation energy: −0.868 eV per atom, from fcc Sr (space group Fm-3m), graphite (space group P6_3/mmc) and N₂ molecules.", "Magnetism: no moments survive from a start with parallel spins.", "Band gap (revPBE+D3): 3.54 eV, indirect, from the zone-boundary point k = (0, 0, 1.5) to Γ. The least direct gap is 4.39 eV, at the zone-boundary point k = (0.5, 0, 0.5). Here k is in the reciprocal axes of the conventional cell."]}, "run_times": {"this_calculation": ["revPBE+D3 single point, 2 runs (4 atoms): 3 s (196 k-points, spin-polarised) and 3 s (675 k-points) on 4 vCPUs (AMD EPYC).", "revPBE+D3 relaxation (4 atoms, 196 k-points, 6 steps): 4 s on 4 vCPUs (AMD EPYC).", "revPBE+D3 single point with band energies, 2 runs (4 atoms, 196 k-points): 3 s (bands at 11 k-points) and 5 s (bands at 99 k-points) on 4 vCPUs (AMD EPYC).", "s-dftd3, D3 dispersion energies at several volumes (4 atoms): 1 s on 4 vCPUs (Intel Xeon).", "Together these used 76 vCPU-seconds."]}}